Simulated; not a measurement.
{"formula": "PbEuTeO6", "space_group": "P312", "property": "relaxed structure and formation energy", "method": {"name": "r²SCAN", "program": "dft", "known_error": "On oxides and halides in our tests, it missed measured formation enthalpies by 0.07 eV per atom and volumes by 1% on average. Its competing phases and elements may have used any of our builds. Put on one zero, their energies agreed within 0.13 meV per atom in nine of ten, but about one magnetic run in fifty ended in another state."}, "notes": ["A learned potential took the relaxation's first steps, and DFT finished it. No distortion of lower symmetry was looked for, except any that an order of spins or orbitals brings, so the crystal may be unstable against one.", "The hull is built from a list of measured and predicted phases of these elements, in the same method. Most of those were relaxed by a learned potential and then loosely by DFT, which in a few left the potential's cell as it was.", "Without spin–orbit coupling, which lowers free atoms of Tl, Pb, Bi and Po, the cohesive energy is too high.", "The states at the Fermi level are averaged over about 0.1 eV.", "Our list of phases has no other structure of this formula, so none was compared.", "r²SCAN puts Eu's filled 4f levels too high, which narrows the gap of a compound of divalent Eu or closes it, and its volume can be 5% too small.", "Without a U, r²SCAN can turn an insulating oxide or halide with moments into a metal.", "r²SCAN can choose the wrong magnetic order in a metal."], "caution": "Some of these results are doubtful; see the notes after them.", "values": {"formation_energy_eV_per_atom": -1.662, "energy_above_hull_meV_per_atom": 95, "cohesive_energy_eV_per_atom": 4.36, "band_gap_eV": 0.0, "states_at_fermi_level_per_eV_per_atom": 0.5, "unenhanced_sommerfeld_coefficient_mJ_per_K2_per_mol_of_atoms": 1.18, "density_g_per_cm3": 7.23, "volume_Å3_per_atom": 14.86, "magnetic_order": "antiferromagnetic", "kind_of_order_is_decided_in_this_method": false, "net_moment_μB_per_formula_unit": 0.0, "formation_energy_with_spin_orbit_eV_per_atom": -1.629, "band_gap_with_spin_orbit_eV": 0.0, "states_at_fermi_level_with_spin_orbit_per_eV_per_atom": 0.52, "dimensions_of_bonding": 3, "is_polar": false, "nearest_neighbours_Å": {"Te–O": 1.95, "Pb–O": 2.22, "Eu–O": 2.47}, "neighbours": {"Pb": "6 O at 2.22 Å [PbO₆ octahedron, angles 74 to 97°]", "Eu": "6 O at 2.47 Å [EuO₆ octahedron, angles 84 to 96°]", "Te": "6 O at 1.95 Å [TeO₆ octahedron]", "O": "1 Te at 1.95 Å, 1 Pb at 2.22 Å and 1 Eu at 2.47 Å"}, "lowest_mixture_of_other_formulas": [{"formula": "Eu2TeO6", "space_group": "P2_12_12_1", "share_of_atoms": 0.5, "formation_energy_eV_per_atom": -2.384, "structure_is_by_analogy": true}, {"formula": "Pb2TeO6", "space_group": "P-31c", "share_of_atoms": 0.5, "formation_energy_eV_per_atom": -1.129, "structure_is_by_analogy": true}], "energy_above_that_mixture_meV_per_atom": 95}, "structure": {"cell": {"a": 5.523, "c": 5.064}, "sites": [["Pb", "1a", 0, 0, 0], ["Eu", "1d", "1/3", "2/3", 0.5], ["Te", "1e", "2/3", "1/3", 0], ["O", "6l", 0.3706, 0.0493, 0.7814]], "relaxed_in": "r²SCAN", "before_relaxation": {"source": "a calculated one from the Alexandria database", "space_group": "P312", "cell": {"a": 5.568, "c": 5.163}, "sites": [["Pb", "1a", 0, 0, 0], ["Eu", "1d", "1/3", "2/3", 0.5], ["Te", "1e", "2/3", "1/3", 0], ["O", "6l", 0.3687, 0.0485, 0.7814]]}}, "notes_on_the_results": {"notes": ["The values with spin–orbit coupling rest on a further run, with no atom moved and the spins started along c. All the others leave it out. In our tests on four compounds of Pb, formation energies lay 0.12 eV per atom below measured enthalpies on average without the coupling, and 0.03 below with it. The coupling's change in the states at the Fermi level is only rough, above all near a band's edge, since its tetrahedra aren't corrected for the bands' curvature. The states vary steeply with energy near the Fermi level, so their average can be far from the density at that level itself.", "Through its 6 O, Pb shares edges with 3 Te, and corners with 6 Eu. Through its 6 O, Eu shares corners with 6 Pb and 6 Te. Through its 6 O, Te shares edges with 3 Pb, and corners with 6 Eu.", "The formation energy is relative to fcc Pb, distorted bcc Eu (antiferromagnetic in r²SCAN), trigonal Te and O₂ molecules.", "The magnetic order is undecided, since the lowest states are too close to rank with confidence."]}, "run_times": {"relaxation_and_ground_state": ["The learned potential PET-OMat, first guess at the structure, which DFT may not use (9 atoms): 13 s on 4 vCPUs (AMD EPYC).", "r²SCAN single point, 8 runs (spin-polarised): from 13 s (9 atoms, 252 k-points, light settings) to 33 s (9 atoms, 150 k-points, light settings) on 4 vCPUs (Intel Xeon), summing to 2.7 min.", "r²SCAN single point, 8 runs (spin-polarised): from 9 s (18 atoms, 75 k-points, light settings) to 61 s (36 atoms, 96 k-points, light settings) on 16 vCPUs (Intel Xeon), summing to 3.2 min.", "r²SCAN relaxation, 5 runs (spin-polarised): from 21 s (9 atoms, 324 k-points, 6 steps) to 58 s (9 atoms, 300 k-points, 7 steps) on 16 vCPUs (Intel Xeon), summing to 3.5 min.", "r²SCAN single point with band energies (18 atoms, 384 k-points, bands at 123 k-points, spin-polarised): 37 s on 16 vCPUs (Intel Xeon).", "r²SCAN single point with density of states (18 atoms, 75 k-points, 600-point k-mesh for the density of states, spin-polarised): 21 s on 16 vCPUs (Intel Xeon).", "r²SCAN+SOC single point with density of states (18 atoms, 75 k-points, 600-point k-mesh for the density of states): 50 s on 16 vCPUs (Intel Xeon).", "Together these used 2.5 vCPU-hours."]}}